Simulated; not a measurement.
{"property": "capture of carriers at a defect's level", "host": "crystalline InGaZnO₄, with Ga and Zn ordered in rows", "formula": "InGaZnO4", "space_group": "P2/m", "defect": "Li on a site of Zn next to N on a site of O", "symbol": "Li_Zn–N_O", "level": "(-1/-2)", "lies_on": "site 3 of O's 4 kinds (2 Ga and 2 Zn at a mean 2.03 Å in the crystal)", "series": ["Capture at the levels of Li_Zn–N_O in crystalline InGaZnO₄, with Ga and Zn ordered in rows", "Capture at the (-1/-2) level of Li_Zn in crystalline InGaZnO₄, with Ga and Zn ordered in rows, alone and with a neighbouring defect", "Capture at the (-1/-2) level of N_O in crystalline InGaZnO₄, with Ga and Zn ordered in rows, alone and with a neighbouring defect"], "method": "Every value is calculated by DFT, and not measured, in our plane-wave PAW DFT code. Each is under its method's name: the screened hybrid HSE06; DD-r²SCAN, which is r²SCAN with a share of 1/ε∞ = 0.247 of unscreened exact exchange; the middle-range hybrid HISS; or plain r²SCAN, whose gap is too narrow. The cell has 168 sites, on r²SCAN's lattice, with one mean-value k-point and smooth cutoffs centred on 510 eV (HSE06 and HISS) and 540 eV (DD-r²SCAN and r²SCAN). Each charge's start came from a search of many sites, shapes and spins in r²SCAN and HSE06, on an earlier build. HSE06 relaxed those starts. To find two states that a downhill path joins, one charge's structure is then given the other charge and relaxed. Each method relaxed both states at those spins, and followed each along the line through the minima, with closed shells kept unpolarised. Lower electronic states were searched for at both minima's structures, and not at the other points. The points take a looser SCF tolerance than the default, which moved a test's energy by under 0.2 meV. Where the carrier leaves its orbital on the defect, the difference of the two curves is extended as a straight line. Levels have Kumagai and Oba's correction (Phys. Rev. B 89, 195205), and count from that method's own band edges. The ions beyond the cell are added, as a second vibration that a point charge displaces, to the relaxation energies, Huang–Rhys factors, light, barriers and cross-sections. Cross-sections follow Alkauskas, Yan and Van de Walle (Phys. Rev. B 90, 075202), on each method's anharmonic curves. All take HSE06's electron–phonon coupling with the bands within 26 meV of the edge, uncorrected for the cell's charge, and a point charge's Sommerfeld factor at HSE06's harmonic mean mass. That analysis is by our own code. There is no spin–orbit coupling, dispersion term, vibrational entropy or narrowing of the gap by vibrations.", "lab_check": {"result": "This kind missed most of the marks that were set before it was compared with measurements. Only its levels passed. The figures are HSE06's, mostly for Si, Ge and GaN, and no gate oxide or silicon nitride was checked.", "levels": "Passed in HSE06 and DD-r²SCAN, and missed in the other two. 55 of 57 were found, and missed by 0.13 eV on average (10% of the gap), and by up to 0.67. DD-r²SCAN's missed by 0.13, HISS's by 0.18 and r²SCAN's by 0.28. Differences within a host missed by 0.14 eV, which is 90% of their mean size, though those over 0.2 eV had the right sign in 93% of pairs. The only three in oxides (Ga₂O₃ and ZnO) were all about 0.4 eV too shallow (34 to 71% of their depth). HSE06's gaps of GaN and AlN are 8% too narrow, and the other hybrids' 5 to 16% too wide. Oxides' gaps may be further off.", "relaxation_energies": "Missed. 20 were too large by 0.17 eV on average (53% of the measured mean), as an offset and not a factor, and the other hybrids' were larger still. In GaN about 0.07 eV of that comes from how the measured ones are defined. Changes within a host were good to 28%, and those over 0.1 eV had the right sign in 96% of pairs. Ten phonon energies were 37% too low, largely as they leave out the ions beyond the cell.", "light": "Missed. All 16 energies were too low, by 0.45 eV on average (17%; DD-r²SCAN's missed by 12% and HISS's by 11%) and by up to 1.3 in ZnO, though changes over 0.2 eV within a host all had the right sign. Ten widths in GaN were within 11% on average, but their order was unreliable.", "cross_sections": "Missed badly. 30 of 44 got a value. The 16 that release under three times their relaxation energy were off by a median factor of 10, and by up to 10⁵. The other 14 were off by a median factor of about 6,000, and by up to 10¹⁰ or more, nearly all too low, as were all 7 at attractive centres.", "barriers": "Missed. The cross-sections' own had a value for only 11, which missed by 0.02 eV on average, or as much as their size. Of the 16 classical barriers on the curves, 8 were under 0.1 eV, and the rest were 0.12 to 2.3 eV. So a high barrier or a small cross-section here doesn't show that the real capture is slow."}, "known_error": "A random sample, of 69 levels of 25 defects, was repeated in HSE06 in a cell about twice as large, at one k-point. In gaps over 2 eV the levels moved by 0.3% of the gap on average, the relaxation energies by 1.5% of their mean and the barriers by 5% of theirs. In narrower gaps those were 1.3%, 7% and 27%, the last mostly in a few cases. Cross-sections typically moved under twofold, but at worst by over 10⁵ (in Ge). By the later, fuller set of those repeats, about one in nine distances between the minima, and one in seven Huang–Rhys factors, moved by 10% or more. Searching 26 crossings in all coordinates changed their barriers by about 20% of their mean, and lowered 5 by over 0.1 eV. In a small cell, VASP's HSE06 repeated 172 sums of the two relaxation energies to 0.3% of their mean in the wider gaps, and to 0.5% in the narrower. In one more it ended in another electronic state, and was 55% higher. A barrier that rests on an extended curve is rough. Searching 61 defects again, with three times the random moves, found a lower state at 7 of their 183 stable charges (4%).", "definitions": "Q is the mass-weighted distance along the straight line from the higher charge's minimum (x = 0) to the lower's (x = 1). A charge's relaxation energy is its energy at the other's structure above its own minimum. Its phonon energy is from the cell's curvature along Q about that minimum, and its Huang–Rhys factor counts the phonons in its relaxation. A barrier on the curves is the least classical energy at which the two states meet, with the carrier at its band's edge. Tunnelling or a crossing off the line can make a real activation energy far lower, and a repulsive centre's field adds to it. Marcus's is (released − λ)²/4λ, for the mean relaxation energy λ, where the two are within twofold. A capture is inverted if it releases more than the final charge's relaxation energy. Light's energies are vertical ones, between the level and that band's edge. They're given where they lie in the gap and both charges keep the carrier on the defect, and don't show that it glows. A width is at half height, for a Gaussian. It takes one vibration along the line for all those in the cell, and so is narrower than they would give wherever soft and stiff ones both take part. A cross-section is for direct capture by many phonons alone, into one final structure, and is the coefficient over √(3kT/m), with the density-of-states mass. It leaves out capture through excited or hydrogen-like states, other vibrations, Auger capture and light, so a real one can be far larger. The carrier is taken to be in its band, though many oxides trap holes by themselves. A host's atom between the sites, with an empty site beside it, has sometimes just swung aside by about 1 Å, with its bonds whole. A small v is a vacancy.", "notes_with_values_in_HSE06_unless_they_name_another_method": ["Some of these results are doubtful; see the notes after them."], "band_gap_eV": {"HSE06": 3.02, "DD-r²SCAN": 4.08, "HISS": 4.04, "r²SCAN": 1.79}, "level_above_valence_band_eV": {"HSE06": 2.89, "DD-r²SCAN": 3.64, "HISS": 3.6, "r²SCAN": 2.0}, "distance_between_the_minima_u½Å": {"HSE06": 5.83, "DD-r²SCAN": 5.9, "HISS": 6.02, "r²SCAN": 5.64}, "longest_move_of_an_atom_Å": {"HSE06": 0.48, "DD-r²SCAN": 0.48, "HISS": 0.49, "r²SCAN": 0.46}, "part_of_each_relaxation_energy_from_ions_beyond_the_cell_eV": 0.26, "states": [{"charge": -1, "net_spin_μB": 1, "structure_in_HSE06": "One Li lies on a 5-fold site of Zn, with 4 O at 1.89 to 2.03 Å. One N lies on a 4-fold site of O, with 2 Ga at 1.91 Å and 1 Zn at 1.96 Å. Those two atoms are 2.57 Å apart.", "relaxation_energy_eV": {"HSE06": 1.59, "DD-r²SCAN": 1.7, "HISS": 1.78, "r²SCAN": 1.4}, "phonon_energy_meV": {"HSE06": 19, "DD-r²SCAN": 19, "HISS": 20, "r²SCAN": 19}, "Huang_Rhys_factor": {"HSE06": 73.0, "DD-r²SCAN": 77.0, "HISS": 81.0, "r²SCAN": 65.0}}, {"charge": -2, "net_spin_μB": 0, "structure_in_HSE06": "One Li lies on a 5-fold site of Zn, with 4 O at 1.93 to 2.03 Å. One N lies 0.43 Å from a 4-fold site of O, with 2 Ga at 1.87 Å, 1 Zn at 1.94 Å and 1 In at 2.34 Å. Those two atoms are 2.84 Å apart.", "relaxation_energy_eV": {"HSE06": 1.19, "DD-r²SCAN": 1.24, "HISS": 1.28, "r²SCAN": 1.02}, "phonon_energy_meV": {"HSE06": 22, "DD-r²SCAN": 21, "HISS": 21, "r²SCAN": 21}, "Huang_Rhys_factor": {"HSE06": 47.0, "DD-r²SCAN": 50.0, "HISS": 52.0, "r²SCAN": 40.0}}], "electron_capture": {"reaction": "Li_Zn–N_O(-1) + e⁻ → Li_Zn–N_O(-2)", "centre": "repulsive", "energy_released_eV": {"HSE06": 0.13, "DD-r²SCAN": 0.44, "HISS": 0.44, "r²SCAN": -0.21}, "Marcus's_barrier_eV": {"HSE06": 0.28, "DD-r²SCAN": 0.18, "HISS": 0.19, "r²SCAN": 0.42}, "absorbed_light_that_frees_the_carrier_eV": {"HSE06": 1.72, "DD-r²SCAN": 2.14, "HISS": 2.23, "r²SCAN": 1.19}, "doubts_on_the_cross_section": "With the coupling at Li_Zn–N_O(-1) instead, HSE06 gives 1.8e-21 cm².", "direct_multiphonon_cross_section_at_300_K_cm²": {"HSE06": 1.3e-22, "DD-r²SCAN": 2.6e-20, "HISS": 1.9e-20, "r²SCAN": "under 1e-24"}, "its_range_among_the_hybrids_in_decades": 2.3, "in_HSE06": {"coupling_eV_per_u½Å": 0.0043, "coupling_taken_at": "Li_Zn–N_O(-2)", "Sommerfeld_factor_at_300_K": 0.041, "coefficient_at_300_K_cm³_per_s": 3e-15, "cross_section_cm²": {"150 K": "under 1e-24", "450 K": 5.9e-21}, "its_activation_energy_near_300_K_eV": 0.29}}, "hole_capture": {"reaction": "Li_Zn–N_O(-2) + h⁺ → Li_Zn–N_O(-1)", "centre": "attractive", "energy_released_eV": {"HSE06": 2.89, "DD-r²SCAN": 3.64, "HISS": 3.6, "r²SCAN": 2.0}, "barrier_rests_on_an_extended_curve_in": "HSE06 and r²SCAN", "Marcus's_barrier_eV": {"HSE06": 0.41, "DD-r²SCAN": 0.81, "HISS": 0.7, "r²SCAN": 0.13}, "emitted_light_eV": {"HSE06": 1.3, "DD-r²SCAN": 1.95, "HISS": 1.82, "r²SCAN": 0.6}, "its_width_at_0_K_eV": {"HSE06": 0.46, "DD-r²SCAN": 0.48, "HISS": 0.49, "r²SCAN": 0.42}, "doubts_on_the_cross_section": "With the coupling at Li_Zn–N_O(-2) instead, HSE06 gives 6.1e-20 cm². An attractive centre often captures much faster through its hydrogen-like states.", "direct_multiphonon_cross_section_at_300_K_cm²": {"HSE06": 6.3e-19, "DD-r²SCAN": 4.3e-24, "HISS": 2.2e-22, "r²SCAN": 2.8e-15}, "its_range_among_the_hybrids_in_decades": 5.2, "in_HSE06": {"coupling_eV_per_u½Å": 0.0037, "coupling_taken_at": "Li_Zn–N_O(-1)", "Sommerfeld_factor_at_300_K": 35.0, "coefficient_at_300_K_cm³_per_s": 5.1e-12, "cross_section_cm²": {"150 K": 9.2e-20, "450 K": 3.5e-18}, "its_activation_energy_near_300_K_eV": 0.1}}, "agreement_between_methods": {"the_level_lies": {"in the gap's upper half": "HSE06, DD-r²SCAN and HISS", "outside the gap": "r²SCAN"}, "the_lower_barrier_on_the_curves_is": {"the electron's": "HSE06, DD-r²SCAN and HISS", "the hole's": "r²SCAN"}, "the_electron's_capture_is": {"not inverted": "HSE06, DD-r²SCAN, HISS and r²SCAN"}, "the_hole's_capture_is": {"inverted": "HSE06, DD-r²SCAN, HISS and r²SCAN"}, "range_of_λ_among_the_hybrids_as_percent_of_its_mean": 10}, "atoms_in_HSE06": {"orbital_that_takes_the_carrier": "By Löwdin's projections at x = 0.5 and one k-point, which can make like atoms differ, it has 72% on N1 (mostly p), and 1% on the half of the atoms that is furthest from the defect.", "bonds_and_near_distances_that_change_most_Å_from_-1_to_-2": ["In1–N1 3.131 → 2.342", "In1–O8 2.216 → 2.475", "In1–O9 2.218 → 2.466", "Ga3–O11 2.172 → 2.290", "O7–In1 2.156 → 2.271", "Ga4–O10 2.162 → 2.261"], "columns": "atom | place at x = 0, in Å from the defect's middle | move to x = 1, in Å | moments at x = 0 and 1, in μB | Bader charges likewise", "nearest_atoms": ["Li1 | -0.03 -0.02 -1.29 | 0.01 0.00 0.05 | 0.01 0.00 | 0.90 0.90", "N1 | 0.03 0.02 1.29 | 0.02 0.01 0.31 | 0.78 0.00 | -1.19 -1.65", "O1 | -0.06 -0.04 -3.18 | 0.00 0.00 0.02 | 0.00 0.00 | -1.33 -1.33", "Ga1 | 1.67 -0.95 1.32 | -0.04 0.03 -0.02 | 0.02 0.00 | 1.93 1.91", "Ga2 | 0.01 1.92 1.32 | 0.00 -0.05 -0.02 | 0.02 0.00 | 1.93 1.91", "Zn1 | -1.66 -0.96 1.38 | 0.05 0.03 -0.03 | 0.03 0.00 | 1.31 1.29", "O2 | 0.04 1.90 -0.76 | 0.00 0.00 -0.01 | 0.03 0.00 | -1.37 -1.38", "O3 | 1.67 -0.92 -0.76 | 0.00 0.00 -0.01 | 0.02 0.00 | -1.37 -1.38", "O4 | -1.76 -1.01 -0.92 | 0.00 0.00 0.01 | 0.01 0.00 | -1.37 -1.38", "O5 | 1.67 -0.96 3.33 | 0.17 -0.11 -0.01 | 0.02 0.00 | -1.33 -1.33", "O6 | 0.00 1.92 3.33 | -0.01 0.20 0.00 | 0.02 0.00 | -1.33 -1.33", "In1 | 0.00 0.00 4.42 | 0.03 0.02 -0.47 | 0.01 0.00 | 1.97 1.93", "O7 | 1.64 0.95 5.45 | -0.06 -0.04 -0.10 | 0.00 0.00 | -1.31 -1.31", "O8 | -1.65 0.95 5.55 | 0.01 0.00 -0.04 | 0.00 0.00 | -1.34 -1.34", "O9 | 0.00 -1.91 5.55 | 0.00 0.01 -0.05 | 0.00 0.00 | -1.34 -1.34", "Ga3 | -0.01 -1.91 7.49 | 0.00 0.02 -0.08 | 0.00 0.00 | 1.99 1.98", "Ga4 | -1.66 0.94 7.49 | 0.01 -0.01 -0.07 | 0.00 0.00 | 1.99 1.98", "O10 | -1.68 0.94 9.65 | 0.00 0.00 0.03 | 0.00 0.00 | -1.34 -1.34", "O11 | -0.03 -1.92 9.66 | 0.00 0.00 0.04 | 0.00 0.00 | -1.34 -1.34"]}, "curves_in_HSE06": {"columns": "x | Q in u½Å | the cell's energy in eV above its own minimum, of Li_Zn–N_O(-1) | of Li_Zn–N_O(-2). Brackets mark a point that the curve leaves out, as one charge's electrons are changing their state there or before it, and a dash one that wasn't obtained.", "points": ["-1.25 | -7.31 | 2.601 | (4.451)", "-0.93 | -5.43 | 1.407 | (3.165)", "-0.62 | -3.63 | 0.611 | 2.209", "-0.32 | -1.84 | 0.153 | 1.489", "0.00 | 0.00 | 0.000 | 0.925", "0.25 | 1.46 | 0.090 | 0.575", "0.50 | 2.92 | 0.347 | 0.294", "0.75 | 4.37 | 0.760 | 0.088", "1.00 | 5.83 | 1.326 | 0.000", "1.33 | 7.76 | (2.379) | 0.285", "1.46 | 8.50 | (2.932) | 0.643", "1.62 | 9.44 | – | 1.474", "1.76 | 10.25 | – | 2.689"]}, "host_crystal": {"primitive_cell_Å": ["6.6346 0.0248 0.0275", "-1.6479 2.8543 0.0000", "1.6985 0.9806 8.6074"], "supercell_matrix": [[-2, -3, 1], [0, 3, -1], [-1, -3, -1]], "nearest_image_Å": 13.2, "means_over_directions_in_r²SCAN": {"optical_permittivity": 4.05, "static_permittivity": 11.9, "mean_longitudinal_optical_phonon_meV": 70}, "masses_of_one_band_and_valley_in_HSE06": {"electron": {"density_of_states": 0.25, "harmonic_mean": 0.25}, "hole": {"density_of_states": 2.1, "harmonic_mean": 1.7}}}, "notes_on_the_results": {"notes_with_values_in_HSE06_unless_they_name_another_method": ["In the search for starts this pair at -2 lay above its separated parts at every Fermi level, so there it isn't bound, and would last only while they can't move.", "In r²SCAN the level lies outside the gap, so one of the two charges would give up its carrier to a band."]}, "run_times": ["HSE06 relaxation and search for lower electronic states in our DFT code, 3 runs (168 atoms): 27 to 32 s each on one H100.", "HSE06 in our DFT code: both charges' relaxations, the points of both curves, and the searches for lower electronic states (168 atoms): 212 s on one H100.", "HSE06 relaxation of the perfect supercell, and band edges in the primitive cell, in our DFT code (168 atoms): 20 s on one H200.", "HSE06 electron–phonon couplings with the band edges in our DFT code (168 atoms): 168 s on one H100.", "DD-r²SCAN in our DFT code: both charges' relaxations, the points of both curves, and the searches for lower electronic states (168 atoms): 308 s on one H100.", "DD-r²SCAN relaxation of the perfect supercell, and band edges in the primitive cell, in our DFT code (168 atoms): 27 s on one H200.", "HISS in our DFT code: both charges' relaxations, the points of both curves, and the searches for lower electronic states (168 atoms): 312 s on one H100.", "HISS relaxation of the perfect supercell, and band edges in the primitive cell, in our DFT code (168 atoms): 41 s on one H200.", "r²SCAN in our DFT code: both charges' relaxations, the points of both curves, and the searches for lower electronic states (168 atoms): 1,067 s on 32 vCPUs (AMD EPYC 9755).", "r²SCAN relaxation of the perfect supercell, and band edges in the primitive cell, in our DFT code (168 atoms): 18 s on 32 vCPUs (AMD EPYC)."]}